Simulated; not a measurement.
{"formula": "Rb2KNaH4", "space_group": "Cmcm", "property": "Bader charges", "method": {"name": "r²SCAN, with Bader's analysis of the density", "program": "our DFT code", "known_error": "In our tests on over 100 crystals, our DFT code's and VASP's mean charges of an element differed by 0.01 e in the median, and by about 0.3 e at most, in perchlorates, where our DFT code's match a calculation with all the electrons."}, "notes": ["A Bader charge is not an oxidation state: in a salt it's usually smaller, and in an alloy it also counts how the atoms share the space.", "Our own script averages the atoms' charges, and gives any maximum of the density on a bond between two like atoms of a non-metal or metalloid to those atoms.", "The remaining notes are on the crystal's structure and ground state.", "The gap in r²SCAN is typically 20 to 30% too narrow, by our tests."], "structure": {"cell": {"a": 4.025, "b": 13.487, "c": 14.324}, "sites": [["Rb", "8f", 0, 0.3667, 0.0404], ["K", "4c", 0, 0.1206, 0.25], ["Na", "4c", 0, 0.8474, 0.25], ["H", "4a", 0, 0, 0], ["H", "4c", 0, 0.4376, 0.25], ["H", "8f", 0, 0.2656, 0.6368]], "relaxed_in": "r²SCAN", "starting_structure": "a calculated one from the Alexandria database"}, "values": {"mean_charges_e": {"Rb": 0.77, "K": 0.83, "Na": 0.81, "H": -0.79}, "mean_basin_volumes_Å3": {"Rb": 30.9, "K": 27.3, "Na": 11.5, "H": 23.3}}, "ground_state": {"method": "r²SCAN", "program": "our DFT code", "energy_above_hull_meV_per_atom": 65, "magnetic_order": "none"}, "run_times": {"this_property": ["Our DFT code, r²SCAN single point with Bader charges (16 atoms, 96 k-points): 9 s on 4 vCPUs (AMD EPYC)."]}}